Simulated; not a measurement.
{"formula": "La6Y5Mg", "space_group": "Immm", "property": "electric field gradients and quadrupole couplings", "method": {"name": "r²SCAN", "program": "dft", "known_error": "These runs use the DFT code's usual PAW data, as the ground state did."}, "notes": ["The gradients are for atoms at rest. Vzz is the tensor's principal value of largest size. A coupling is the size of eQVzz/h, for the isotope's tabulated quadrupole moment Q (Stone, IAEA, INDC(NDS)-0833, 2021). A site's number counts its element's sites in the structure's order.", "The gradients are those of the magnetic state, whose order, uneven filling of the orbitals or slight distortion can give a site a gradient or an asymmetry that the structure's symmetry forbids. Where it makes a site's atoms differ, the largest is given. An NQR line leaves out the hyperfine field of that order, which would split it."], "caution": "Some of these results are doubtful; see the notes after them.", "values": {"sites": {"La1": {"Vzz_1e21_V_per_m2": 3.04, "asymmetry": 0.65, "Vzz_axis": "along c", "isotope": "139La", "quadrupole_coupling_size_MHz": 15.1, "highest_NQR_line_MHz": 3.1}, "La2": {"Vzz_1e21_V_per_m2": -2.49, "asymmetry": 0.72, "Vzz_axis": "along its bonds to Mg and Y", "isotope": "139La", "quadrupole_coupling_size_MHz": 12.4, "highest_NQR_line_MHz": 2.51}, "Y1": {"Vzz_1e21_V_per_m2": 5.36, "asymmetry": 0.07}, "Y2": {"Vzz_1e21_V_per_m2": 3.95, "asymmetry": 0.01}, "Y3": {"Vzz_1e21_V_per_m2": 2.54, "asymmetry": 0.79}, "Mg": {"Vzz_1e21_V_per_m2": 0.5, "asymmetry": 0.06, "isotope": "25Mg", "quadrupole_coupling_size_MHz": 2.4, "highest_NQR_line_MHz": 0.72}}}, "structure": {"cell": {"a": 5.358, "b": 9.72, "c": 16.151}, "sites": [["La", "4g", 0, 0.2569, 0], ["La", "8l", 0, 0.2425, 0.3354], ["Y", "2b", 0, 0.5, 0.5], ["Y", "4i", 0, 0, 0.1632], ["Y", "4j", 0.5, 0, 0.3259], ["Mg", "2c", 0.5, 0.5, 0]], "relaxed_in": "r²SCAN", "starting_structure": "a calculated one from the Alexandria database"}, "ground_state": {"method": "r²SCAN", "program": "dft", "energy_above_hull_meV_per_atom": null, "magnetic_order": "antiferromagnetic"}, "notes_on_the_results": {"notes": ["At Y1, Y2, Y3 and Mg, a coarser mesh of k-points may change the gradient by up to a quarter, or by 0.04 × 10²¹ V/m² where it is small.", "The remaining notes are on the crystal's structure and ground state.", "Only some starts reach its moments, and DFT often gives such a metal moments that the real one lacks, so this one's may not be real.", "We don't give the energy above the hull, which is in doubt."]}, "run_times": {"this_property": ["r²SCAN single point with electric field gradients (12 atoms, 480 k-points, spin-polarised): 3.1 min on 16 vCPUs (Intel Xeon).", "r²SCAN single point with electric field gradients on a coarser k-mesh as a check (12 atoms, 225 k-points, spin-polarised): 19 min on 4 vCPUs (Intel Xeon).", "Together these used 2.1 vCPU-hours."]}}